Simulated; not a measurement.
{"formula": "Y2Pt4CuAl3", "space_group": "P-4m2", "property": "optical response and colour of a metal", "method": {"name": "r²SCAN", "program": "dft", "known_error": "In our tests on 21 metals, its reflectance near 633 nm missed the measured one by 4 percentage points in the median, but by 19 to 28 in copper, TiN and AuAl₂, and in an earlier test by 38 in VN."}, "notes": ["The spectrum is that of independent particles, without local fields or spin–orbit coupling. The free electrons' damping isn't calculated, but taken as 0.1 eV. The transitions between bands are smeared by 0.1 eV, and their lifetimes, which would smooth peaks and dips, are left out.", "A reflectance is a flat surface's at normal incidence, and the colour is that of its mirror reflection in daylight. They and ε are means over polarisations. The film is free-standing and has that mean ε, and the sunlight is AM1.5G. The sphere is far smaller than the wavelength, and a value for a range is a mean over photon energy.", "The lowest plasmon is taken as the first energy at which ε₁ rises through zero with an ε₂ under 2, or under 5 if that zero is sharp. The strongest peak of energy loss can lie far higher. Over 8 eV ε₁ often grazes zero, so the plasmon can be many eV wide, and another zero could have counted. Its energy hasn't been tested against measurement."], "structure": {"cell": {"a": 4.072, "c": 10.805}, "sites": [["Y", "2g", 0, 0.5, 0.2571], ["Pt", "1a", 0, 0, 0], ["Pt", "1b", 0.5, 0.5, 0], ["Pt", "2g", 0, 0.5, 0.6426], ["Cu", "1c", 0.5, 0.5, 0.5], ["Al", "1d", 0, 0, 0.5], ["Al", "2g", 0, 0.5, 0.8687]], "relaxed_in": "r²SCAN", "starting_structure": "a calculated one from the Alexandria database"}, "values": {"unscreened_plasma_energy_of_free_electrons_eV": 4.19, "least_unscreened_plasma_energy_over_polarisations_eV": 3.11, "polarisation_of_plasmon_and_onset": "across c", "lowest_plasmon_eV": 15.74, "interband_onset_eV": null, "reflectance_percent": {"450 nm": 46, "550 nm": 54, "633 nm": 63, "650 nm": 64}, "permittivity_at_633_nm": {"ε1": -8.1, "ε2": 15}, "interband_ε2": {"0.5 eV": 96, "0.75 eV": 56, "1 eV": 37, "1.25 eV": 26, "1.5 eV": 24, "2 eV": 14, "3 eV": 8.9, "5 eV": 6.8}, "plasmonic_quality_−ε1/ε2_at_633_nm": 0.55, "colour_CIELAB": {"L*": 79, "a*": 3, "b*": 10, "C*": 10}, "sunlight_absorbed_by_an_opaque_piece_percent": 37, "daylight_through_a_10_nm_film_percent": 33, "width_of_hyperbolic_range_eV": 0.0, "absorption_of_a_small_sphere_in_water_um2_per_um3": {"400 to 700 nm": 23, "700 to 1350 nm": 5.0}, "mean_interband_ε2_from_800_to_2500_nm": 43}, "ground_state": {"method": "r²SCAN", "program": "dft", "energy_above_hull_meV_per_atom": 53, "magnetic_order": "none"}, "notes_on_the_results": {"notes": ["The free electrons' plasma energy is 4.19 eV (4.6 across c and 3.1 along c). The plasmon is given for light polarised across c, where the crystal conducts best. That polarisation's ε₁ first rises through zero at 3.65 eV, but with an ε₂ of 7.7 that is too damped to count as a plasmon. The lowest zero that is sharp, or has little loss, is the plasmon at 15.74 eV.", "Up to 8 eV, the mean ε₂ of the transitions between bands has a local peak of 10 at 4.4 eV. For light polarised across c, the ε₂ of the transitions between bands is already over 1 at 0.3 eV, the lowest energy that is looked at, so no onset is given. A clear window, in which it stays under 1 just above the plasmon, is looked for only where the plasmon lies under 5 eV.", "At 633 nm, depending on the polarisation, it reflects 60% across c and 69% along c, a contrast of 8 points by the unrounded values.", "The absorption of a small sphere of it in water has no strong, clear peak between 0.5 and 5 eV, but rises to 71 μm² per μm³ by 5 eV. The sphere's plasmon needs ε₁ near −3.5 and a small ε₂.", "From 3.16 eV to 3.64 eV, ε₁ is negative for one polarisation and positive for another, and that is the widest of several such stretches. But to count as hyperbolic it has to be larger in size than ε₂ in both, and no such range is 0.05 eV wide. Within that stretch it comes nearest at 3.22 eV, where ε is −0.68 + 8.2i across c and 0.67 + 7.4i along c."]}, "run_times": {"this_property": ["r²SCAN single point with independent-particle optics (10 atoms, 324 k-points, 162-point k-mesh for the optics, 148 bands, k·p interpolation between the k-points): 1.7 min on 4 vCPUs (AMD EPYC)."]}}